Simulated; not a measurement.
{"formula": "SrPt2S4", "space_group": "P2_1/m", "property": "large polarons", "method": {"name": "r²SCAN, by Fröhlich's model and Feynman's solution of it, from the band masses, the Born charges and the vibrations at Γ", "program": "dft", "known_error": "In our tests on six simple semiconductors and halides, the electrons' coupling lay within 20% of the value that follows from measurements in five (listed by Devreese, arXiv:cond-mat/0004497) and was half of it in CuCl (whose measured phonon we took from memory), and holes, edges of d or f bands and compounds of Pb, Bi or Po weren't tested."}, "notes": ["Spin–orbit coupling is left out. Where an edge is made of the levels of Pt, other than s levels, it can change that carrier's mass severalfold, and the other values change with the mass.", "Masses are in electron masses, at the polar phonons' energy from each band edge, and α is the Fröhlich coupling. The model leaves out short-range forces, which can trap a carrier whatever its α.", "Here k is in the reciprocal vectors of the cell that is given.", "The remaining notes are on the crystal's structure and ground state.", "The gap in r²SCAN is typically 20 to 30% too narrow, by our tests."], "caution": "Some of these results are doubtful; see the notes after them.", "structure": {"cell": {"a": 6.748, "b": 6.879, "c": 6.829, "beta": 107.94}, "sites": [["Sr", "2e", 0.294, 0.25, 0.5018], ["Pt", "2a", 0, 0, 0], ["Pt", "2e", 0.5105, 0.25, 0.0013], ["S", "2e", 0.0232, 0.25, 0.7789], ["S", "2e", 0.7966, 0.25, 0.4902], ["S", "4f", 0.3602, 0.0075, 0.1449]], "relaxed_in": "r²SCAN", "starting_structure": "a guess, made by putting other elements into a known structure and scaling its cell"}, "values": {"electron_frohlich_coupling": null, "electron_polaron_binding_meV": null, "electron_polaron_mass_m_e": null, "hole_frohlich_coupling": null, "hole_polaron_binding_meV": null, "hole_polaron_mass_m_e": null, "mean_longitudinal_polar_phonon_meV": null}, "ground_state": {"method": "r²SCAN", "program": "dft", "energy_above_hull_meV_per_atom": 80, "magnetic_order": "none"}, "notes_on_the_results": {"notes": ["A polar vibration is so soft that the coupling depends on small errors in the forces. The lowest polar one lies at 36 cm⁻¹, and its kinetic energy is 75% Sr, 13% S and 11% Pt. Adding (2.5 meV)² to the square of each vibration's energy changes the coupling by more than our limit of 8%.", "ε∞ is 8.57 and ε₀ is 25.4, and 1/ε∞ − 1/ε₀, as a mean over directions, is 0.0749. The longitudinal polar modes that screen most lie between 7 and 18 meV. Of all this, only ε∞ counts as a value.", "Electrons, at the zone-boundary point k = (0.5, 0, −0.5): the conductivity mass is 0.83, and α uses ⟨√m⟩² = 0.89. Summed over the polar modes, α is 2.57, and with a mean phonon of 11 meV the length √(ħ/2mω) is 19.6 Å. The polaron is bound by 29.5 meV, and its mass is 1.5. None of these numbers for the electrons counts as a value, since they rest on that soft vibration.", "Holes, at a point near k = (0.27, 0.34, 0.15): the conductivity mass is 0.98, and α uses ⟨√m⟩² = 1.1. Summed over the polar modes, α is 2.79, and with a mean phonon of 11 meV the length √(ħ/2mω) is 17.9 Å. The polaron is bound by 32.2 meV, and its mass is 1.9. With the band's anisotropy, the coupling is taken to add to the polaron's mass as α = 3.13 would in a round band. By direction and band, the masses run from about 0.58 to 2.3 or more, so one mass stands for them only roughly. None of these numbers for the holes counts as a value, since they rest on that soft vibration.", "With so narrow a calculated gap, ε∞ and a light band's mass can be far off, and the polarons' values with them."]}, "run_times": {"this_property": ["r²SCAN DFPT Γ-point phonons, permittivity and Born charges with their ground state (14 atoms, 48 k-points, further k-points of its own for the field's response): 1.8 min on 16 vCPUs (Intel Xeon).", "r²SCAN DFPT Γ-point phonons with their ground state (14 atoms, 192 k-points): 55 s on 16 vCPUs (AMD EPYC).", "r²SCAN single point with band energies, 2 runs (14 atoms, 36 k-points): 20 s (bands at 105 k-points) and 28 s (bands at 393 k-points) on 16 vCPUs (Intel Xeon).", "r²SCAN single point with band energies (14 atoms, 36 k-points, bands at 1 k-point): 19 s on 4 vCPUs (Intel Xeon).", "Together these used 58 vCPU-minutes."]}}